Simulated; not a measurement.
{"formula": "CaBe(PO4)F", "space_group": "P2_1/c", "property": "relaxed structure and formation energy", "method": {"name": "r²SCAN", "program": "dft", "known_error": "On oxides and halides in our tests, it missed measured formation enthalpies by 0.07 eV per atom and volumes by 1% on average. Its competing phases and elements may have used any of our builds. Put on one zero, their energies agreed within 0.13 meV per atom in nine of ten, but about one magnetic run in fifty ended in another state."}, "notes": ["A learned potential took the relaxation's first steps, and DFT finished it. No distortion of lower symmetry was looked for, except any that an order of spins or orbitals brings, so the crystal may be unstable against one.", "The hull is built from a list of measured and predicted phases of these elements, in the same method. Most of those were relaxed by a learned potential and then loosely by DFT, which in a few left the potential's cell as it was.", "A label such as O1 counts that element's sites, in the structure's order.", "Our list of phases has no other structure of this formula, so none was compared.", "The gap in r²SCAN is typically 20 to 30% too narrow, by our tests."], "values": {"formation_energy_eV_per_atom": -3.162, "energy_above_hull_meV_per_atom": 0, "cohesive_energy_eV_per_atom": 5.85, "band_gap_eV": 6.93, "gap_is_direct": false, "least_direct_gap_eV": 7.1, "density_g_per_cm3": 3.06, "volume_Å3_per_atom": 11.05, "magnetic_order": "none", "dimensions_of_bonding": 3, "is_polar": false, "nearest_neighbours_Å": {"P–O": 1.52, "Be–F": 1.56, "Ca–O": 2.34}, "neighbours": {"Ca": "6 O at 2.34 to 2.67 Å and 2 F at 2.39 and 2.49 Å [distorted CaO₆F₂ square antiprism]", "Be": "1 F at 1.56 Å and 3 O (1 at 1.59, 1 at 1.61 and 1 at 1.65 Å) [BeFO₃ tetrahedron, angles 104 to 115°]", "P": "4 O at 1.52 to 1.56 Å", "O1": "1 P at 1.52 Å and 2 Ca at 2.34 and 2.38 Å", "O2": "1 P at 1.56 Å, 1 Be at 1.65 Å and 2 Ca at 2.56 and 2.67 Å", "O3 and O4": "1 P at 1.54 to 1.55 Å, 1 Be at 1.59 to 1.61 Å and 1 Ca at 2.44 to 2.45 Å", "F": "1 Be at 1.56 Å and 2 Ca at 2.39 and 2.49 Å"}, "shortest_distances_of_other_pairs_Å": {"Ca–Be": 3.14, "Be–Be": 3.45, "Ca–Ca": 3.73}, "lowest_mixture_of_other_formulas": [{"formula": "CaBe2(PO4)2", "space_group": "P2_1/c", "share_of_atoms": 0.812, "formation_energy_eV_per_atom": -2.91, "structure_is_from": "the Materials Project"}, {"formula": "CaF2", "space_group": "Fm-3m", "share_of_atoms": 0.188, "formation_energy_eV_per_atom": -4.245, "structure_is_from": "the Materials Project"}], "energy_above_that_mixture_meV_per_atom": -1}, "measured": ["Measured: density 2.94 g/cm³ (herderite, X-ray).", "Measured: volume 11.29 Å³/atom (diffraction)."], "structure": {"cell": {"a": 4.741, "b": 7.668, "c": 9.728, "beta": 91.18}, "sites": [["Ca", "4e", 0.0041, 0.1113, 0.1704], ["Be", "4e", 0.4552, 0.0864, 0.6618], ["P", "4e", 0.4757, 0.7293, 0.5813], ["O", "4e", 0.2464, 0.601, 0.5395], ["O", "4e", 0.3179, 0.1546, 0.8067], ["O", "4e", 0.3394, 0.6079, 0.1464], ["O", "4e", 0.348, 0.2178, 0.5434], ["F", "4e", 0.2158, 0.5937, 0.8255]], "relaxed_in": "r²SCAN", "before_relaxation": {"source": "a calculated one from the Materials Project", "space_group": "P2_1/c", "cell": {"a": 4.821, "b": 7.751, "c": 9.812, "beta": 90.94}, "sites": [["Ca", "4e", 0.0041, 0.1111, 0.1692], ["Be", "4e", 0.4585, 0.0864, 0.6626], ["P", "4e", 0.4726, 0.7305, 0.5813], ["O", "4e", 0.2436, 0.6035, 0.5398], ["O", "4e", 0.323, 0.1547, 0.8077], ["O", "4e", 0.3398, 0.6066, 0.147], ["O", "4e", 0.353, 0.2177, 0.5442], ["F", "4e", 0.2147, 0.5919, 0.825]]}}, "notes_on_the_results": {"notes": ["Through its 6 O and 2 F, Ca shares edges with 3 Ca and 2 Be, and corners with 2 Be and 6 P. Through its 3 O and 1 F, Be shares edges with 2 Ca, and corners with 2 Ca and 3 P. Through its 4 O, P shares corners with 6 Ca and 3 Be.", "The formation energy is relative to fcc Ca, hcp Be, black P (measured enthalpies usually start from red P or else from white P, which lies higher), O₂ molecules and F₂ molecules.", "The relaxed crystal is itself among the listed phases, one from the Materials Project, and the Materials Project or the COD lists a sample in its space group.", "No moments survive from a start with parallel spins.", "The band gap is indirect, from the zone-boundary point k = (0.5, 0, 0) to Γ. The least direct gap lies at Γ. Here k is in the reciprocal axes of the conventional cell."]}, "run_times": {"relaxation_and_ground_state": ["The learned potential PET-MAD, first guess at the structure, which DFT may not use (32 atoms): 14 s on 4 vCPUs (AMD EPYC).", "r²SCAN single point, 2 runs (32 atoms): 12 s (108 k-points) and 23 s (36 k-points, spin-polarised) on 16 vCPUs.", "r²SCAN relaxation (32 atoms, 36 k-points, 5 steps): 14 s on 16 vCPUs (AMD EPYC).", "r²SCAN single point with band energies, 2 runs (32 atoms, 36 k-points): 11 s (bands at 10 k-points) and 18 s (bands at 70 k-points) on 16 vCPUs (AMD EPYC).", "Together these used 22 vCPU-minutes."]}}